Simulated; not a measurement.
{"material": "amorphous SiO₂/largely crystalline HfO₂ with an oxide layer of 75% Ce and 25% Dy", "family": "dipole layers between amorphous silica and largely crystalline hafnia", "design": {"dopant": "Ce", "codopant": "Dy", "share": 25}, "added_cations_1e14_per_cm2": {"Ce": 5.44, "Dy": 1.81}, "method": "Learned potentials made this structure. NEP89 quenched the two films, and PET-MAD relaxed them, and then, with every mass set to 25 u, melted the middle of the stack at 5000 K, held it at 3200 K for 4.5 ps, cooled it to 1400 K in 9 ps and then to 100 K, and relaxed it. r²SCAN in our DFT code at 500 eV (PAW, Γ point, dipole correction) then relaxed it for up to 12 steps, towards 0.12 eV/Å. Atoms tagged 0 stayed where the potentials put them, and those tagged 2 moved as one body. The undoped stacks' and crystalline oxides' values were calculated beforehand in our DFT code, with the same PAW files. A threshold shift is the vacuum step of a blank, which is the same stack with a layer of HfO₂, less this stack's. The learned potential is poor for open 4f shells, so it melted Y in place of Dy, and only the DFT relaxation tells the two apart. There Dy is trivalent, with its 4f electrons held in the core, so their levels are left out of the gap.", "check_against_measurements": "This method missed its check: for six elements, differences between mean shifts were 0.32 V off, where 0.25 was allowed and predicting no change gives 0.44. That supports a large change's direction, and not its size. The other quantities are unchecked. No measured shift was compared for Ce. Measured with Dy alone, in other stacks: about −0.25 V from a 1 nm cap, of which an unknown share reached the interface (Van Elshocht et al., Journal of Vacuum Science and Technology B 27, 209, 2009).", "limits": "There is no silicon channel, gate metal or fixed charge, and the layer was put at the interface by hand. The potentials have no explicit long-range electrostatics. PET-MAD's energies favour large dipoles more than r²SCAN's do, so it probably exaggerates differences between layers. The slab's free faces can set its gap. The melt's height is fixed by an assumed volume for each oxide, which the added thickness mostly repeats.", "note": "This is one small glass. Its step scatters from glass to glass by 0.6 to 1.2 V, depending on the layer, so only the mean of many is a prediction. A state's shares are as our DFT code divides it among the atoms, and another division would give other shares.", "caution": "Some of these results are doubtful; see the notes after them.", "zero_of_the_shifts": "The blank only adds HfO₂ to HfO₂, which should shift nothing, yet its vacuum step lies 0.26 ± 0.05 V from that of the stack with no layer, for an unknown cause. So the zero of these shifts is unsure by about that much, and those from the blank were mostly more negative than the measured ones.", "threshold_shift_of_all_cells_V": {"mean": -0.391, "standard_error": 0.057, "cells": 126, "mean_from_the_stack_with_no_layer": -0.13}, "r2SCAN": {"vacuum_step_hafnia_less_silica_eV": -1.627, "slab_gap_eV": 1.342, "highest_filled_state_shares": {"Si": 0.04, "O": 0.95, "Hf": 0.0, "Ce": 0.0, "Dy": 0.01}, "lowest_empty_state_shares": {"Si": 0.0, "O": 0.04, "Hf": 0.0, "Ce": 0.95, "Dy": 0.0}, "threshold_shift_V": -0.225, "largest_force_left_eV_per_angstrom": 0.072, "dopants": {"Ce": {"effective_coordination_number": 5.1, "oxygen_bond_angstrom": 2.246, "share_of_its_oxygens_on_Si": 0.39, "share_of_its_oxygens_on_Hf": 0.84}, "Dy": {"effective_coordination_number": 5.83, "oxygen_bond_angstrom": 2.274, "share_of_its_oxygens_on_Si": 0.5, "share_of_its_oxygens_on_Hf": 0.58}}, "Si_O_Si_bridges": 40, "oxygens_on_one_Si": 16, "O_O_bonds": 0}, "structure_from_the_learned_potentials": {"cell_angstrom": [10.5, 10.5, 29.0], "elements": "Si Si Si O O O O O Si O O O O O O O O O Si O Si O O O Si O O O O O Si O Si O O Si Si O Si Si Si O O O Si O O O Si O O Si O Si Si O O O O O O O O Si O O O Si Si O Si Si Hf O O Hf Hf O Hf O O O O O O Hf O Hf O Hf Hf O O Hf Hf O O O O Hf O O Hf O O O O Hf Hf Hf O Hf O O O O O Hf O O O O O Hf O Hf Hf O Hf O O O Hf O Hf O O O O O Hf O O O Ce Ce Ce O Ce O O O O Ce O O O O O Ce O O O O Dy O Dy", "tags": "10100011001001011011010010101011010110001111011001101101000110010101100012212221222112122222121212221112112111221111212111212122111122222121112111111111111111111111111", "positions_angstrom": [[6.442, 7.963, 11.08], [5.356, 6.507, 5.696], [5.377, 1.929, 9.005], [4.18, 5.397, 5.535], [1.628, 4.806, 5.464], [1.114, 8.47, 7.63], [4.904, 3.352, 9.528], [6.091, 5.512, 14.511], [8.049, 5.33, 5.908], [6.78, 2.412, 8.361], [0.869, 9.951, 17.51], [6.089, 2.103, 5.844], [2.906, 4.525, 7.759], [8.067, 2.756, 11.03], [0.042, 10.028, 5.832], [1.916, 2.483, 9.882], [5.838, 4.572, 11.777], [6.75, 5.894, 5.103], [2.668, 5.674, 9.005], [7.932, 7.256, 11.245], [1.043, 8.726, 6.038], [5.623, 7.936, 9.624], [2.514, 9.02, 5.479], [9.442, 9.755, 8.164], [0.435, 1.942, 9.335], [4.476, 9.098, 7.382], [7.783, 7.407, 17.368], [7.927, 3.803, 6.416], [0.506, 5.373, 14.1], [8.487, 1.21, 6.613], [8.978, 3.991, 10.475], [2.153, 1.204, 12.101], [0.017, 8.71, 8.788], [8.654, 1.262, 13.327], [3.513, 2.834, 5.822], [7.691, 2.295, 12.544], [1.364, 3.984, 13.993], [0.571, 7.324, 5.378], [4.574, 1.642, 6.196], [4.758, 7.742, 8.216], [5.563, 0.279, 11.654], [10.389, 0.922, 10.46], [5.256, 0.815, 10.16], [6.587, 9.552, 11.489], [0.358, 5.767, 5.817], [9.155, 4.96, 11.779], [0.568, 8.895, 10.293], [5.62, 6.753, 7.279], [9.351, 6.058, 8.342], [1.27, 5.897, 9.782], [8.547, 5.101, 9.366], [4.083, 9.208, 5.802], [3.708, 5.419, 10.261], [10.034, 6.256, 15.068], [9.804, 0.37, 7.036], [9.568, 7.425, 9.11], [4.896, 7.964, 5.077], [0.142, 5.61, 7.437], [4.504, 1.344, 7.8], [9.91, 0.219, 15.396], [3.722, 3.242, 11.781], [0.369, 1.413, 7.74], [4.37, 0.25, 5.378], [4.618, 4.244, 10.801], [9.456, 5.36, 5.081], [0.127, 7.639, 15.612], [3.315, 7.041, 8.383], [2.213, 2.691, 11.46], [3.052, 0.557, 13.337], [8.207, 6.273, 7.228], [3.06, 4.377, 6.136], [7.349, 2.369, 6.825], [4.943, 10.172, 19.713], [9.864, 5.184, 23.867], [6.367, 7.991, 23.922], [8.138, 0.335, 19.366], [1.118, 9.142, 23.491], [9.866, 10.434, 23.868], [8.115, 3.892, 23.496], [4.455, 5.786, 17.778], [1.116, 7.672, 22.101], [1.114, 5.148, 21.909], [2.865, 5.184, 23.862], [6.487, 1.21, 20.332], [5.501, 3.727, 19.425], [2.866, 1.309, 22.392], [5.206, 0.687, 18.09], [8.118, 9.141, 23.496], [6.363, 2.742, 23.923], [6.365, 1.305, 22.398], [1.115, 3.892, 23.49], [8.113, 2.421, 22.109], [2.87, 6.576, 20.339], [2.867, 6.558, 22.392], [3.169, 4.754, 16.601], [4.624, 10.398, 21.91], [6.655, 9.112, 19.59], [2.867, 7.994, 23.918], [4.621, 5.149, 21.911], [4.616, 3.892, 23.493], [2.815, 4.183, 19.762], [2.632, 1.15, 20.144], [1.848, 2.644, 19.038], [8.116, 7.671, 22.106], [9.777, 6.536, 20.25], [0.134, 3.824, 19.573], [8.115, 5.145, 21.912], [4.496, 1.454, 16.475], [7.273, 5.818, 12.753], [9.773, 3.759, 17.679], [4.618, 7.673, 22.104], [9.864, 1.306, 22.395], [6.192, 1.338, 15.308], [1.382, 4.793, 17.656], [8.146, 5.076, 18.472], [2.829, 6.662, 15.936], [8.115, 10.396, 21.913], [1.202, 0.963, 15.938], [6.365, 5.182, 23.87], [9.98, 0.761, 20.224], [8.451, 2.396, 18.84], [10.231, 8.434, 12.775], [1.114, 10.398, 21.908], [7.992, 7.318, 19.361], [9.869, 7.994, 23.919], [8.141, 1.38, 15.581], [4.62, 9.142, 23.493], [1.114, 2.421, 22.101], [1.138, 5.696, 19.619], [3.681, 1.679, 14.323], [8.086, 0.242, 17.292], [4.962, 3.614, 16.065], [6.367, 6.556, 22.396], [4.616, 2.423, 22.103], [9.865, 6.557, 22.394], [6.366, 10.432, 23.871], [2.867, 10.435, 23.861], [6.204, 1.572, 12.427], [2.864, 2.744, 23.916], [9.586, 5.343, 16.346], [4.494, 5.419, 19.726], [3.068, 0.015, 16.305], [9.866, 2.744, 23.92], [2.882, 4.346, 14.525], [2.513, 8.284, 17.026], [10.496, 10.289, 12.297], [7.39, 3.681, 20.031], [9.236, 9.003, 19.128], [7.232, 5.458, 16.322], [10.087, 3.293, 9.535], [5.776, 7.135, 12.292], [3.304, 9.167, 19.094], [8.29, 3.176, 16.302], [5.107, 3.486, 13.95], [0.433, 2.101, 17.506], [7.406, 3.571, 13.508], [1.149, 7.506, 18.559], [0.868, 2.71, 14.848], [1.285, 3.657, 12.371], [1.011, 9.635, 19.737], [4.263, 10.323, 12.523], [2.971, 2.626, 17.296], [6.364, 6.347, 20.237], [1.81, 10.301, 14.041], [9.443, 8.994, 16.834], [8.551, 6.399, 14.33], [10.327, 6.877, 11.228]]}, "structure_after_r2SCAN": {"cell_angstrom": [10.5, 10.5, 29.0], "elements": "Si Si Si O O O O O Si O O O O O O O O O Si O Si O O O Si O O O O O Si O Si O O Si Si O Si Si Si O O O Si O O O Si O O Si O Si Si O O O O O O O O Si O O O Si Si O Si Si Hf O O Hf Hf O Hf O O O O O O Hf O Hf O Hf Hf O O Hf Hf O O O O Hf O O Hf O O O O Hf Hf Hf O Hf O O O O O Hf O O O O O Hf O Hf Hf O Hf O O O Hf O Hf O O O O O Hf O O O Ce Ce Ce O Ce O O O O Ce O O O O O Ce O O O O Dy O Dy", "tags": "10100011001001011011010010101011010110001111011001101101000110010101100012212221222112122222121212221112112111221111212111212122111122222121112111111111111111111111111", "positions_angstrom": [[6.532, 7.899, 11.014], [5.356, 6.507, 5.696], [5.39, 1.912, 8.982], [4.18, 5.397, 5.535], [1.628, 4.806, 5.464], [1.114, 8.47, 7.63], [4.886, 3.342, 9.451], [6.17, 5.335, 14.41], [8.049, 5.33, 5.908], [6.78, 2.412, 8.361], [1.098, 9.565, 17.215], [6.089, 2.103, 5.844], [2.906, 4.525, 7.759], [8.181, 2.68, 10.935], [0.042, 10.028, 5.832], [2.067, 2.351, 9.729], [5.893, 4.526, 11.679], [6.75, 5.894, 5.103], [2.678, 5.668, 8.993], [7.982, 7.115, 11.127], [1.043, 8.726, 6.038], [5.629, 7.907, 9.619], [2.514, 9.02, 5.479], [9.442, 9.755, 8.164], [0.524, 1.922, 9.3], [4.476, 9.098, 7.382], [8.007, 7.016, 17.108], [7.927, 3.803, 6.416], [0.635, 5.075, 13.864], [8.487, 1.21, 6.613], [9.084, 3.941, 10.423], [2.445, 0.937, 11.841], [0.017, 8.71, 8.788], [8.787, 1.152, 13.194], [3.513, 2.834, 5.822], [7.82, 2.197, 12.436], [1.453, 3.663, 13.82], [0.571, 7.324, 5.378], [4.574, 1.642, 6.196], [4.758, 7.742, 8.216], [5.738, 0.158, 11.538], [10.484, 0.929, 10.447], [5.313, 0.773, 10.113], [6.826, 9.496, 11.33], [0.358, 5.767, 5.817], [9.227, 4.889, 11.735], [0.587, 8.881, 10.285], [5.62, 6.753, 7.279], [9.351, 6.058, 8.342], [1.29, 5.878, 9.783], [8.597, 5.032, 9.328], [4.083, 9.208, 5.802], [3.722, 5.414, 10.256], [10.187, 5.942, 14.859], [9.804, 0.37, 7.036], [9.58, 7.42, 9.108], [4.896, 7.964, 5.077], [0.142, 5.61, 7.437], [4.504, 1.344, 7.8], [10.111, -0.094, 15.134], [3.798, 3.162, 11.693], [0.369, 1.413, 7.74], [4.37, 0.25, 5.378], [4.642, 4.226, 10.728], [9.456, 5.36, 5.081], [0.381, 7.27, 15.412], [3.315, 7.041, 8.383], [2.367, 2.457, 11.305], [3.253, 0.294, 13.126], [8.207, 6.273, 7.228], [3.06, 4.377, 6.136], [7.349, 2.369, 6.825], [5.162, 9.763, 19.414], [10.105, 4.748, 23.554], [6.608, 7.555, 23.609], [8.376, -0.065, 19.108], [1.359, 8.706, 23.178], [10.107, 9.998, 23.555], [8.356, 3.456, 23.183], [4.613, 5.499, 17.495], [1.357, 7.236, 21.788], [1.355, 4.712, 21.596], [3.106, 4.748, 23.549], [6.706, 0.814, 20.02], [5.731, 3.387, 18.974], [3.107, 0.872, 22.079], [5.395, 0.283, 17.798], [8.359, 8.705, 23.182], [6.604, 2.306, 23.61], [6.606, 0.869, 22.084], [1.356, 3.456, 23.177], [8.354, 1.985, 21.796], [3.098, 6.17, 20.037], [3.108, 6.122, 22.079], [3.312, 4.394, 16.402], [4.865, 9.962, 21.597], [6.879, 8.707, 19.296], [3.108, 7.558, 23.605], [4.862, 4.712, 21.598], [4.857, 3.456, 23.18], [3.048, 3.798, 19.32], [2.897, 0.73, 19.853], [2.025, 2.204, 18.803], [8.358, 7.235, 21.793], [10.029, 6.154, 19.949], [0.372, 3.439, 19.309], [8.356, 4.709, 21.599], [4.69, 1.105, 16.215], [7.338, 5.734, 12.652], [9.996, 3.398, 17.426], [4.859, 7.236, 21.791], [10.105, 0.87, 22.082], [6.389, 0.981, 15.091], [1.486, 4.466, 17.336], [8.39, 4.695, 18.24], [3.028, 6.264, 15.633], [8.356, 9.96, 21.6], [1.417, 0.631, 15.734], [6.606, 4.746, 23.556], [10.252, 0.352, 19.918], [8.694, 1.995, 18.617], [10.205, 8.372, 12.729], [1.355, 9.961, 21.595], [8.229, 6.928, 19.09], [10.11, 7.558, 23.605], [8.317, 1.046, 15.387], [4.86, 8.706, 23.18], [1.355, 1.985, 21.788], [1.364, 5.317, 19.32], [3.849, 1.426, 14.115], [8.283, -0.137, 17.053], [5.122, 3.288, 15.86], [6.608, 6.12, 22.083], [4.857, 1.987, 21.79], [10.106, 6.121, 22.081], [6.607, 9.996, 23.558], [3.108, 9.999, 23.548], [6.334, 1.467, 12.325], [3.105, 2.308, 23.603], [9.732, 4.961, 16.072], [4.722, 5.049, 19.412], [3.296, -0.358, 16.008], [10.107, 2.308, 23.607], [2.984, 3.999, 14.333], [2.748, 7.919, 16.673], [10.617, 10.211, 12.246], [7.572, 3.263, 19.747], [9.467, 8.607, 18.83], [7.409, 5.061, 16.127], [10.264, 3.314, 9.537], [5.888, 7.14, 12.29], [3.531, 8.77, 18.76], [8.424, 2.829, 16.132], [5.198, 3.303, 13.75], [0.596, 1.698, 17.306], [7.503, 3.461, 13.403], [1.396, 7.149, 18.283], [0.95, 2.411, 14.701], [1.327, 3.272, 12.228], [1.245, 9.164, 19.439], [4.501, 10.046, 12.401], [3.071, 2.206, 16.982], [6.586, 5.937, 19.929], [1.988, 10.059, 13.806], [9.639, 8.646, 16.549], [8.691, 6.205, 14.188], [10.359, 6.831, 11.2]]}, "notes_on_the_results": {"known_limit": "Where our DFT code holds a lanthanide's 4f shell in the core, it uses pslibrary's PAW files with an added f projector. That projector was set by agreement with VASP, so a repeat in VASP isn't wholly independent. "}, "run_times": ["melt and quench of 2 cells with the learned potential PET-MAD, 64 runs (167 atoms): 2,269 to 6,037 s each on 4 vCPUs (AMD EPYC, Intel Xeon).", "r²SCAN relaxation in our DFT code, 127 runs (167 atoms): 453 to 4,989 s each on 16 vCPUs (AMD EPYC, Intel Xeon).", "HSE06 single point in our DFT code, 4 runs (167 atoms): 740 to 1,771 s each on 16 vCPUs (Intel Xeon).", "r²SCAN relaxation in our DFT code, with no result as it passed its time limit: 21,604 s on 16 vCPUs (Intel Xeon)."]}